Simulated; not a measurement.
{"formula": "Na2CeCu2S4", "space_group": "C2/m", "property": "spin–orbit splittings at the band edges", "method": {"name": "r²SCAN with spin–orbit coupling", "program": "dft", "known_error": "In our tests on 11 semiconductors with no atom heavier than tellurium, r²SCAN's split-off energies were typically 5% under the measured ones (in Carrier and Wei, arXiv:cond-mat/0403409), while its gaps are usually too narrow, and its spin splittings have had only one test against measurement (Sakano et al., arXiv:1205.3005)."}, "notes": ["The bands, and so the gap, were made self-consistent with spin–orbit coupling, with no atom moved.", "The crystal has an inversion, which with time reversal keeps every level twofold, so no band's spins are split.", "Coordinates of k are in the reciprocal axes of the conventional cell.", "The remaining notes are on the crystal's structure and ground state.", "r²SCAN leaves the 4f electron of trivalent Ce at the Fermi level, which can make an insulator a metal. A partly filled 4f shell has several states in r²SCAN, and a calculation can end in one that is up to 0.1 eV per atom above the lowest.", "r²SCAN puts Cu's and Ag's filled d levels too high, so such a compound's gap is typically 0.6 to 1.1 eV too narrow, and can close."], "caution": "The crystal's structure or ground state is in some doubt; see the notes after the results.", "values": {"r²SCAN_gap_without_the_coupling_eV": 0.37, "r²SCAN_gap_with_the_coupling_eV": 0.25, "valence_top_at": "Γ", "conduction_bottom_at": "near k = (0.67, 0.5, −0.25)", "valence_spin_splitting_meV": 0, "valence_spin_splitting_coefficient_α_eV_Å": 0, "conduction_spin_splitting_meV": 0, "conduction_spin_splitting_coefficient_α_eV_Å": 0}, "structure": {"cell": {"a": 14.146, "b": 3.88, "c": 7.261, "beta": 114.24}, "sites": [["Na", "4i", 0.1347, 0, 0.5657], ["Ce", "2a", 0, 0, 0], ["Cu", "4i", 0.318, 0, 0.012], ["S", "4i", 0.2115, 0, 0.1949], ["S", "4i", 0.4862, 0, 0.2536]], "relaxed_in": "r²SCAN", "starting_structure": "a calculated one from the Alexandria database"}, "ground_state": {"method": "r²SCAN", "program": "dft", "energy_above_hull_meV_per_atom": 1, "magnetic_order": "none"}, "notes_on_the_results": {"notes": ["Without the coupling, neither edge is a threefold level that lies clear of the other bands, so no split-off energy is given.", "The remaining notes are on the crystal's structure and ground state.", "Its Ce comes out tetravalent, with no moment, which is doubtful in a compound without N, O, F or Cl: in our tests Ce was trivalent in all 30 such compounds that had a gap and a measured structure, though most of their formulas ask for that. So the real crystal, if it exists, may have moments on Ce, and then a narrower gap or none, whatever the method's usual error."]}, "run_times": {"this_property": ["r²SCAN+SOC single point with band energies (9 atoms, 96 k-points, with a search for the band edges over many further k-points): 19 s on 16 vCPUs (Intel Xeon)."]}}